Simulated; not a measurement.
{"formula": "InP", "space_group": "F-43m", "property": "a dopant's or impurity's charge states, levels and formation energy", "of": {"defect": "I on P's site"}, "series": ["Guests on P's site in InP (F-43m)", "I on P's site in different crystals"], "results": {"r²SCAN+rVV10": {"method": {"name": "r²SCAN+rVV10 supercell at one k-point, searched from several starting structures in PBEsol, corrected for its size, and set against HSE06's band edges, with the energies of the states that are stable or nearly so from a larger supercell of 128 atoms at four k-points", "program": "VASP 6.6.1 for the supercells and the alignment of the band edges, and our DFT code for the host's permittivities, gap in HSE06 and competing phases, with our own scripts for the search, the relaxations and the size correction", "known_error": "As it's run here, against 16 measured levels of s and p elements on a site (12 in Si or Ge), this method was 0.09 eV off on average, or 7% of the gap (34% at worst), where guessing mid-gap is 31% off. That passed our mark. It gave no value for 2 more. The tests of the method as it's run here weren't blind: the calculation, and our rules for which values count, were refined after results on those cases had been seen, though nothing was fitted to them. Formation energies were checked only for 8 interstitial 3d metals in Si, and were 0.43 eV (16%) from measured ones on average, and mostly too low.", "formation_energies": "They are VASP's, all lowered by 0.02 eV, which is our DFT code's difference from it on single points at a charge of +2, each with its own elements. That is because VASP's PAW files here are lighter."}, "values": {"host_band_gap_in_HSE06_eV": 1.42, "stable_charges": [2, 1, 0], "transition_levels": [{"charges": "+2/+1", "rests_on": "a hydrogen-like model with r²SCAN's band mass", "above_valence_band_eV": 1.38, "below_conduction_band_eV": 0.03, "kind": "shallow donor"}, {"charges": "+1/0", "rests_on": "a hydrogen-like model with r²SCAN's band mass", "above_valence_band_eV": 1.41, "below_conduction_band_eV": 0.01, "kind": "shallow donor"}], "formation_energy_with_fermi_level_at_valence_band_top_eV": {"+2": -0.32, "+1": 1.06, "0": 2.47}, "formation_energy_with_fermi_level_in_mid_gap_eV": 1.09, "growth_for_these_energies": {"favours_the_defect": "most", "chemical_potentials_from_elements_at_0_K_eV": {"I": -1.06, "P": -0.71}, "in_equilibrium_with": ["I₂ gas at 1000 K and 1 bar", "elemental In"]}}, "bader_charges": {"method": "Bader's partition of r²SCAN+rVV10's density in our DFT code, on VASP's structures and spins, in units of e. They are usually much smaller than formal charges.", "by_the_cell's_charge": {"+2": {"guest": -0.46, "atom_that_it_replaces": -0.97, "nearest_neighbours": [{"element": "In", "count": 4, "mean_charge": 0.98, "in_the_perfect_crystal": 0.97}]}}}, "second_code": {"method": "Our DFT code repeated the stable states in r²SCAN+rVV10 as single points on VASP's structures and spins, with its own PAW files and its own energies of the elements. It then searched each for a lower electronic state, with the spin free and the atoms held. The structures, the band edges, any change in a larger supercell and any hydrogen-like estimate are taken from the first calculation, so those aren't checked.", "formation_energy_from_the_elements_in_mid_gap": {"VASP_eV": 0.76, "dft_eV": 0.74, "difference_as_percent": -3.0}, "search_by_charge": {"+2": "It found no state more than 0.05 eV lower."}}}, "HSE06": {"method": {"name": "HSE06 supercell at one k-point, with the atoms relaxed from where r²SCAN+rVV10 left them after a search in PBEsol, and corrected for its size, with r²SCAN+rVV10's changes of energy in a larger supercell of 128 atoms at four k-points", "program": "Our DFT code, after the semilocal runs in VASP 6.6.1, with our own scripts for the search, the relaxations and the size correction", "known_error": "As it's run here, against 18 measured levels of s and p elements on a site (13 in Si or Ge), this method was 0.08 eV off on average, or 9% of the gap (36% at worst), and mostly too high, where guessing mid-gap is 32% off. That passed our mark. The tests of the method as it's run here weren't blind: the calculation, and our rules for which values count, were refined after results on those cases had been seen, though nothing was fitted to them."}, "values": {"host_band_gap_eV": 1.42, "stable_charges": [2, 1, 0], "transition_levels": [{"charges": "+2/+1", "rests_on": "a hydrogen-like model with r²SCAN's band mass", "above_valence_band_eV": 1.38, "below_conduction_band_eV": 0.03, "kind": "shallow donor"}, {"charges": "+1/0", "rests_on": "a hydrogen-like model with r²SCAN's band mass", "above_valence_band_eV": 1.42, "below_conduction_band_eV": 0.0, "kind": "shallow donor"}]}}, "DD-RSH-CAM": {"method": {"name": "DD-RSH-CAM supercell at one k-point, with the atoms relaxed from where r²SCAN+rVV10 left them after a search in PBEsol, and corrected for its size, with r²SCAN+rVV10's changes of energy in a larger supercell of 128 atoms at four k-points", "program": "Our DFT code, after the semilocal runs in VASP 6.6.1, with our own scripts for the search, the relaxations and the size correction", "known_error": "As it's run here, against 16 measured levels of s and p elements on a site (13 in Si or Ge), this method was 0.10 eV off on average, or 10% of the gap (42% at worst), and mostly too high, where guessing mid-gap is 31% off. That passed our mark. It gave no value for 2 more. The tests of the method as it's run here weren't blind: the calculation, and our rules for which values count, were refined after results on those cases had been seen, though nothing was fitted to them."}, "values": {"host_band_gap_eV": 1.45, "stable_charges": [2, 1, 0], "transition_levels": [{"charges": "+2/+1", "rests_on": "a hydrogen-like model with r²SCAN's band mass", "above_valence_band_eV": 1.42, "below_conduction_band_eV": 0.03, "kind": "shallow donor"}, {"charges": "+1/0", "rests_on": "a hydrogen-like model with r²SCAN's band mass", "above_valence_band_eV": 1.45, "below_conduction_band_eV": 0.0, "kind": "shallow donor"}]}}}, "agreement": "The functionals r²SCAN+rVV10, HSE06 and DD-RSH-CAM agree that this defect can turn positive (a donor level), and that it is stable at a charge of +2, +1 and 0. A level counts here however deep it is, and needn't dope the crystal. Of the levels that can be compared, (+2/+1) differs most: r²SCAN+rVV10, HSE06 and DD-RSH-CAM make it shallow by the same hydrogen-like model, and differ by 1% of the gap. These results aren't independent: the hybrids start from r²SCAN+rVV10's structures and spins, or from each other's, and try no other charge, and r²SCAN+rVV10 takes HSE06's band edges.", "formation_energy_from_the_elements_in_mid_gap": {"about": "The guest comes from its element at 0 K, and any atom that it replaces returns to its own, so no compound limits their chemical potentials. The Fermi level is in the middle of HSE06's gap, and each method has its own lowest charge there. The elements have r²SCAN's structures and magnetic orders in each method, but for weak moments and moves worth under 0.05 eV, and any change that r²SCAN found in a larger supercell is added in each. Unless it's noted otherwise, the r²SCAN and rev-vdW-DF2 values are VASP's, shifted by our DFT code's difference from it on single points in r²SCAN. The HSE06 value comes from the same code and supercells as its levels, with no dispersion forces. The rev-vdW-DF2 value comes from single points in VASP on r²SCAN's structures and spins, at each charge within 0.5 eV of the lowest in r²SCAN. HSE06's and rev-vdW-DF2's formation energies haven't been checked against measurements.", "r²SCAN+rVV10": {"program": "VASP, shifted towards our DFT code", "charge": 2, "energy_eV": 0.74}, "HSE06": {"program": "our DFT code", "charge": 2, "energy_eV": 0.77, "by_charge_with_fermi_level_at_valence_band_top_eV": {"+2": -0.64}}, "rev-vdW-DF2": {"program": "VASP, shifted towards our DFT code", "charge": 2, "energy_eV": 0.87}, "agreement": {"on_the_sign": "they agree", "spread_eV": 0.13, "spread_as_percent_of_the_mean_size": 16}}, "explaining_quantities": {"about": "These are for the first supercell, and the charges that came out stable, except those whose energy is only an estimate. Each functional relaxes from the last one's structure, and stops once it's predicted to gain under 8 meV more (16 in r²SCAN, after its first step), so distances may be a few hundredths of an Å off its own minimum, or still the last one's. One k-point can split bonds that should be equal, by as much as 6% for a soft centre in a narrow gap, and so a splitting of that size doesn't show a real distortion. A guest's move off its site may be false too. Orbitals are Kohn–Sham ones at the supercell's one k-point, which misses the band edges, and count from that functional's own valence-band top with no correction for the cell's charge, so they aren't transition levels. The nearest atoms needn't all be bonded.", "host_band_edges_on_r²SCAN+rVV10's_structure_with_the_mean_potentials_aligned": {"r²SCAN+rVV10": {"valence_band_top_eV": 0.0, "conduction_band_bottom_eV": 1.06}, "HSE06": {"valence_band_top_eV": -0.24, "conduction_band_bottom_eV": 1.18}}, "host_static_permittivity_in_r²SCAN_principal_values": [12.5, 12.5, 12.5], "r²SCAN+rVV10": {"moments_and_shares": "within VASP's atomic spheres", "nearest_atoms_of_the_replaced_atom_Å": {"In": [2.55, 2.55, 2.55, 2.55]}, "by_charge": {"+2": {"nearest_atoms_Å": {"In": [2.97, 2.98, 3.02, 3.02]}, "guest_off_its_site_Å": 0.03, "largest_move_of_a_host_atom_Å": 0.45, "the_cell's_moment_μB": 0, "highest_filled_orbital": {"eV": -0.21, "percent_on_the_guest": 1}, "lowest_empty_orbital": {"eV": 1.9, "percent_on_the_guest": 2}}}}, "HSE06": {"moments_and_shares": "Hirshfeld's and Voronoi's, in our DFT code", "nearest_atoms_of_the_replaced_atom_Å": {"In": [2.55, 2.55, 2.55, 2.55]}, "by_charge": {"+2": {"nearest_atoms_Å": {"In": [2.95, 2.96, 3.0, 3.0]}, "guest_off_its_site_Å": 0.03, "largest_move_of_a_host_atom_Å": 0.43, "the_cell's_moment_μB": 0, "highest_filled_orbital": {"eV": -0.27, "percent_on_the_guest": 1}, "lowest_empty_orbital": {"eV": 2.36, "percent_on_the_guest": 3}}}}, "DD-RSH-CAM": {"moments_and_shares": "Hirshfeld's and Voronoi's, in our DFT code", "nearest_atoms_of_the_replaced_atom_Å": {"In": [2.55, 2.55, 2.55, 2.55]}, "by_charge": {"+2": {"nearest_atoms_Å": {"In": [2.94, 2.95, 2.99, 2.99]}, "guest_off_its_site_Å": 0.03, "largest_move_of_a_host_atom_Å": 0.42, "the_cell's_moment_μB": 0, "highest_filled_orbital": {"eV": -0.27, "percent_on_the_guest": 1}, "lowest_empty_orbital": {"eV": 2.44, "percent_on_the_guest": 3}}}}}, "structure": {"host": {"relaxed_in": "r²SCAN+rVV10", "relaxed_by": "our DFT code", "cell": {"a": 5.886}, "sites": [["In", "4a", 0, 0, 0], ["P", "4c", 0.25, 0.25, 0.25]], "starting_structure": "a measured one from the Crystallography Open Database"}, "defect_in_r²SCAN+rVV10": {"supercell_vectors_Å": [[-8.829, 0.0, 8.829], [0.0, 8.829, 8.829], [-8.829, 8.829, 0.0]], "the_16_nearest_atoms_from_the_guest_by_charge_Å": {"+2": [["In", 1.73, -1.69, 1.73], ["In", -1.74, -1.68, -1.74], ["In", 1.72, 1.78, -1.74], ["In", -1.73, 1.78, 1.72], ["P", 2.96, -2.94, -0.04], ["P", -0.04, -2.94, 2.97], ["P", 0.03, -2.94, -2.97], ["P", -2.98, -2.94, 0.02], ["P", 2.96, 0.0, -2.97], ["P", -2.97, 0.0, 2.96], ["P", 2.97, 0.07, 2.97], ["P", 2.96, 3.0, 0.04], ["P", 0.04, 3.0, 2.97], ["P", -2.98, 0.08, -2.99], ["P", -2.98, 3.0, -0.05], ["P", -0.05, 3.0, -2.98]]}}}, "notes": {"on all the methods": ["Charges from +2 to −2 were calculated, in a supercell of 54 atoms whose images lie 12.5 Å apart. There, at one mean-value k-point, away from Γ, VASP relaxed 44 defect structures with PBEsol, and then, with r²SCAN+rVV10, the best at each charge that the defect held. A relaxation stops, often at its first step in the second functional, once it is predicted to gain under 4 meV more in the first or 8 meV in the second (16 after its first step), and that gain is counted. One that runs out of steps may have up to 50 meV left. The size correction (after Kumagai and Oba) uses a static permittivity of 12.5. Of the structures in PBEsol, 16 began from random distortions, at charges of +2 and +1, and one of these came to no usable end. Where PBEsol left other forms near the best there, the lowest few were relaxed in r²SCAN+rVV10 too. Last, four in PBEsol began from the best structure of a nearby charge. That stage found no clearly lower state that is counted.", "Only the nearest neighbours are listed, so longer bonds may be left out.", "Every value leaves out spin–orbit coupling, which in r²SCAN+rVV10 narrows the host's gap by 0.03 eV (3%).", "The host was relaxed with its symmetry kept. On a coarser k-mesh that both codes took, VASP's gap with the supercell's PAW files differs from our DFT code's in HSE06 by −0.004 eV (−0.2%), and in DD-RSH-CAM by −0.016 eV (−1.1%).", "DD-RSH-CAM's share of exact exchange comes from the electronic permittivity in r²SCAN, and wasn't made self-consistent. Fitted to the screening in the random-phase approximation on r²SCAN's bands, its inverse range is 1.20 Å⁻¹.", "The search can still miss a lower structure. In 91 settled defects of a random sample, twelve further random starting structures at each charge that they held lowered the least energy at some Fermi level by over 0.1 eV in 11, in r²SCAN's first supercell. The median of those falls was 0.4 eV (17% of the gap), and the largest 1.9 eV. Counting unstable charges too, 27 of 424 states fell by over 0.1 eV. This record's values include no such further random structures.", "To scale any error here, 0.1 eV is 7.1% of this crystal's gap in HSE06. The tests and other runs of ours that the methods' notes cite mostly used earlier builds of the programs."], "on r²SCAN+rVV10": ["Aligned by the mean electrostatic potential, HSE06's valence-band top lies 0.24 eV below r²SCAN+rVV10's, and its conduction-band bottom 0.12 eV above r²SCAN+rVV10's, whose gap is 1.06 eV with the supercell's settings. Unless it is said below, a deep level stays put while those edges move, so its depth changes by that edge's shift.", "With r²SCAN+rVV10, VASP also relaxed the states that are stable or nearly so in a larger supercell, of 128 atoms whose images lie 16.6 Å apart, and corrected them likewise. That changed their energies by −0.06 eV at +2 and −0.03 eV at +1. In that cell they and the perfect crystal were last relaxed with four k-points in place of one, which by itself changed their energies by up to 0.01 eV. The results include those changes, while the structures are the first cell's. Any other charge takes the change of the nearest one that was repeated. Counting from the valence-band top, the first cell alone gave (+2/+1) shallow, about 0.034 eV from the conduction-band bottom by a hydrogen-like model; (+1/0) shallow, under 0.01 eV from the conduction-band bottom by a hydrogen-like model.", "The level (+2/+1) is shallow: no deeper state of its electron was found by a search that began in PBEsol, and a hydrogen-like model with a calculated band mass of 0.097 free-electron masses binds it by roughly 0.034 eV. The level (+1/0) is shallow: no deeper state of its electron was found by a search that began in PBEsol, and a hydrogen-like model with a calculated band mass of 0.097 free-electron masses binds it by under 0.01 eV.", "At a charge of +2, it has 4 In at 2.97 to 3.02 Å, where P had 4 In at 2.55 Å.", "At a charge of 0 it or the atoms near it can rearrange, but the best such structure that was found misses being stable by 0.62 eV where it comes nearest: it has 3 In at 2.96 to 2.99 Å, where P had 4 In at 2.55 Å (of which 1 In is now 3.63 Å away), and lies 0.3 Å off the site, and one In atom has moved 1.4 Å away from the defect's site.", "With the Fermi level at the valence-band top, the formation energy is 5.48 eV at a charge of −1 and 7.11 eV at −2. By these runs those charges are never stable, and in a larger cell the defect may not keep them.", "I₂ is taken as no richer than at 1000 K and 1 bar, and all else is at 0 K. With the Fermi level less than 0.16 eV above the valence-band top its energy is below zero, so it would form until it had pushed the Fermi level back.", "The supercell's shape and volume were held, and the strain around this I reaches its images, so the formation energies may be too high or too low.", "The chemical potentials rest on energies at 0 K in r²SCAN+rVV10, by our DFT code, of the elements, the host and any competing phases, each relaxed within its symmetry and searched for lower magnetic states in small cells. Those phases were picked from lists of known and predicted crystals by earlier calculations and learned potentials' estimates, so one may have been missed. Unmeasured cells that seem to be only the host with a little of the guest weren't counted."], "on HSE06": ["Our DFT code then relaxed the perfect cell and five of the defect's structures in HSE06, on the same lattice but without dispersion forces. The perfect cell's atoms hardly moved. The valence-band top is the perfect cell's highest level, moved by HSE06's step from its k-point to the true top, and the gap of 1.4 eV is HSE06's by our DFT code.", "At each structure's end our DFT code searched for a lower electronic state, with the net spin free. The atoms were held in that search, so it can miss a state that is lower only once they have moved. For the states that count it found none more than 0.03 eV lower.", "With r²SCAN+rVV10, VASP also relaxed the states that are stable or nearly so in a larger supercell, of 128 atoms whose images lie 16.6 Å apart, and corrected them likewise. That changed their energies by −0.06 eV at +2 and −0.03 eV at +1. In that cell they and the perfect crystal were last relaxed with four k-points in place of one, which by itself changed their energies by up to 0.01 eV. HSE06 wasn't run in that cell, and its energies at those charges are given the same changes. Any other charge takes the change of the nearest one that was repeated.", "As the Fermi level rises through the gap, the defect's charge goes from +2 to +1, then 0. (+2/+1) is shallow: no deeper state of its electron was found, and a hydrogen-like model with a calculated band mass of 0.097 free-electron masses binds it by roughly 0.034 eV. (+1/0) is shallow: no deeper state of its electron was found, and a hydrogen-like model with a calculated band mass of 0.097 free-electron masses binds it by under 0.01 eV. No negative state was found to be stable in the gap.", "Counting from the valence-band top, the study from r²SCAN+rVV10's energies, in the same gap, has (+2/+1) shallow, about 0.034 eV from the conduction-band bottom by a hydrogen-like model; (+1/0) shallow, under 0.01 eV from the conduction-band bottom by a hydrogen-like model.", "At a charge of +2, it has 4 In at 2.95 to 3.00 Å, where P had 4 In at 2.55 Å.", "At a charge of 0 it can rearrange, but the best such structure that was found misses being stable by 0.77 eV where it comes nearest: it has 4 In at 2.95 to 3.59 Å, where P had 4 In at 2.55 Å, and lies 0.3 Å off the site, and one In atom has moved 1.4 Å away from the defect's site.", "The defect's own relaxation in HSE06 gained 0.00 eV at +2, 0.00 eV at +1, 0.01 eV at 0, 0.02 eV at −1 and 0.02 eV at −2.", "A shallow level's depth isn't the hybrid's own, since the model takes the mass and permittivity that the study in r²SCAN used."], "on DD-RSH-CAM": ["Our DFT code then relaxed the perfect cell and five of the defect's structures in DD-RSH-CAM, on the same lattice but without dispersion forces. The perfect cell's atoms hardly moved. The valence-band top is the perfect cell's highest level, moved by DD-RSH-CAM's step from its k-point to the true top, and the gap of 1.5 eV is DD-RSH-CAM's by our DFT code. DD-RSH-CAM's share of exact exchange falls from 100% at short range to 10% at long range, which is the inverse of the crystal's electronic permittivity, and is half way between at 0.4 Å.", "At each structure's end our DFT code searched for a lower electronic state, with the net spin free. The atoms were held in that search, so it can miss a state that is lower only once they have moved. For the states that count it found none more than 0.03 eV lower.", "With r²SCAN+rVV10, VASP also relaxed the states that are stable or nearly so in a larger supercell, of 128 atoms whose images lie 16.6 Å apart, and corrected them likewise. That changed their energies by −0.06 eV at +2 and −0.03 eV at +1. In that cell they and the perfect crystal were last relaxed with four k-points in place of one, which by itself changed their energies by up to 0.01 eV. DD-RSH-CAM wasn't run in that cell, and its energies at those charges are given the same changes. Any other charge takes the change of the nearest one that was repeated.", "As the Fermi level rises through the gap, the defect's charge goes from +2 to +1, then 0. (+2/+1) is shallow: no deeper state of its electron was found, and a hydrogen-like model with a calculated band mass of 0.097 free-electron masses binds it by roughly 0.034 eV. (+1/0) is shallow: no deeper state of its electron was found, and a hydrogen-like model with a calculated band mass of 0.097 free-electron masses binds it by under 0.01 eV. No negative state was found to be stable in the gap.", "Counting from the valence-band top, the study from r²SCAN+rVV10's energies, in HSE06's gap of 1.4 eV, has (+2/+1) shallow, about 0.034 eV from the conduction-band bottom by a hydrogen-like model; (+1/0) shallow, under 0.01 eV from the conduction-band bottom by a hydrogen-like model.", "At a charge of +2, it has 4 In at 2.94 to 2.99 Å, where P had 4 In at 2.55 Å.", "At a charge of 0 it can rearrange, but the best such structure that was found misses being stable by 0.74 eV where it comes nearest: it has 4 In at 2.95 to 3.55 Å, where P had 4 In at 2.55 Å, and lies 0.3 Å off the site, and one In atom has moved 1.3 Å away from the defect's site.", "The defect's own relaxation in DD-RSH-CAM gained 0.01 eV at +2, 0.01 eV at +1, 0.01 eV at 0, 0.02 eV at −1 and 0.02 eV at −2.", "A shallow level's depth isn't the hybrid's own, since the model takes the mass and permittivity that the study in r²SCAN used."]}, "run_times": ["HSE06 single point, with a search for lower states, in our DFT code (54 atoms): 141 s on 8 vCPUs (AMD EPYC).", "HSE06 relaxation, with a search for lower states, in our DFT code (54 atoms): 51 s on 8 vCPUs (AMD EPYC).", "HSE06 band edges of the host in our DFT code (2 atoms): 5 s on 16 vCPUs (AMD EPYC).", "HSE06 relaxation, with a search for lower states, in our DFT code, 5 runs (54 atoms): 11 to 23 s each on one H200.", "DD-RSH-CAM single point, with a search for lower states, in our DFT code (54 atoms): 185 s on 8 vCPUs (AMD EPYC).", "DD-RSH-CAM relaxation, with a search for lower states, in our DFT code (54 atoms): 76 s on 8 vCPUs (AMD EPYC).", "DD-RSH-CAM band edges of the host in our DFT code (2 atoms): 6 s on 16 vCPUs (AMD EPYC).", "DD-RSH-CAM relaxation, with a search for lower states, in our DFT code, 5 runs (54 atoms): 16 to 29 s each on one H200.", "HSE06 single point of a reference in our DFT code, 2 runs (4 atoms): 9 to 17 s each on 8 vCPUs (AMD EPYC).", "r²SCAN+rVV10 single point, with a search for lower states, in our DFT code, 2 runs (54 atoms): 28 to 49 s each on 8 vCPUs (AMD EPYC).", "r²SCAN+rVV10 single point of a reference in our DFT code, 2 runs (4 atoms): 6 to 7 s each on 8 vCPUs (Intel Xeon)."]}